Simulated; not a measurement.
{"formula": "Ta3W3B4", "space_group": "Amm2", "property": "plasma frequency and Fermi velocity", "method": {"name": "r²SCAN", "program": "The DFT code and BoltzTraP2 26.3.1", "known_error": "In our tests on 28 metals, its plasma frequencies missed the measured ones by 13% in the median and were mostly too high, most of all in the magnets Fe and FeSn, at 1.7 and 2.6 times the measured."}, "notes": ["BoltzTraP2 interpolated the bands from 698 irreducible k-points. The sums over the Fermi surface are at 300 K, without spin–orbit coupling. The plasma frequency is Drude's, unscreened. All electrons are taken to have one mean free path λ, which isn't calculated. Correlations that make electrons heavier are left out."], "caution": "The crystal's structure or ground state is in some doubt; see the notes after the results.", "structure": {"cell": {"a": 3.252, "b": 8.61, "c": 8.554}, "sites": [["Ta", "2a", 0, 0, 0], ["Ta", "4d", 0, 0.1767, 0.3259], ["W", "2a", 0, 0, 0.6502], ["W", "4e", 0.5, 0.2488, 0.5761], ["B", "2b", 0.5, 0, 0.2125], ["B", "2b", 0.5, 0, 0.4403], ["B", "4e", 0.5, 0.111, 0.8235]], "relaxed_in": "r²SCAN", "starting_structure": "a calculated one from the Alexandria database"}, "values": {"plasma_frequency_eV": 4.55, "rms_fermi_velocity_1e5_m_per_s": 5.51, "resistivity_times_mean_free_path_1e-16_ohm_m2": 13.9, "lowest_plasma_frequency_eV": 4.1, "highest_plasma_frequency_eV": 4.89, "resistivity_times_mean_free_path_along_best_axis_1e-16_ohm_m2": 12.3, "resistivity_times_mean_free_path_along_worst_axis_1e-16_ohm_m2": 16.0}, "ground_state": {"method": "r²SCAN", "program": "dft", "energy_above_hull_meV_per_atom": 5, "magnetic_order": "none"}, "notes_on_the_results": {"notes": ["The plasma frequency is 4.89 eV along c, 4.62 along b and 4.10 along a, with a root mean square of 4.55. On their own k-mesh, these sums have 0.31 states per eV and atom at the Fermi level.", "The resistivity times λ is 12.3 × 10⁻¹⁶ Ω m² along c, 13.9 along b and 16.0 along a, with a harmonic mean of 13.9.", "The remaining notes are on the crystal's structure and ground state.", "Learned potentials relaxed some other structures of this formula and put them higher, and DFT didn't calculate them, so one may still be lower."]}, "run_times": {"this_property": ["r²SCAN single point with band energies (10 atoms, 384 k-points, bands at 105 k-points): 25 s on 4 vCPUs (AMD EPYC).", "r²SCAN single point with band energies, 4 runs (10 atoms, 384 k-points): from 11 s (bands at 283 k-points) to 17 s (bands at 698 k-points) on 16 vCPUs (AMD EPYC), summing to 57 s.", "BoltzTraP2, band interpolation and Boltzmann transport, 3 runs (10 atoms, 6 bands): from 6 s (283 irreducible k-points) to 9 s (698 irreducible k-points) on 4 vCPUs (AMD EPYC), summing to 24 s.", "Together these used 18 vCPU-minutes."]}}